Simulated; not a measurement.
{"series": "Loss of NHMe2 from MCl4(NHMe2) as a neutral molecule, in the gas", "what_changes": "the central atom, M", "about": "These values are gathered from the members' own records, and the series may have further members that aren't given here. A pair of members is compared in the methods that have both. The methods disagree on it if two put it in opposite orders, each by more than any stated margin, and it's otherwise too close to tell if one is within that margin. Signs are counted likewise. A percentage is null where the mean size is within the margin. Agreement between methods doesn't show that they're right.", "quantities": [{"quantity": "the reaction's enthalpy at 298 K, in kJ/mol", "methods_and_checks": ["Single points, in Gaussian bases, on PBE0-D3(BJ) structures, with shared vibrational and spin–orbit terms. CCSD(T) is in a triple-zeta basis, with MP2's correction to quadruple zeta. A member may never have been made. The check that follows covers only the members that are marked as within it. On 25 measured binding enthalpies of neutral ligands (mostly CO on transition metals, and amines and ethers on group 13), ωB97M-V is off by a mean of 13 kJ/mol (12%), and misses the marks that were set beforehand."], "members": [{"member": "ZrCl4(NHMe2)", "ωB97M-V": 107.5, "PBE0-D3(BJ)": 102.1, "r²SCAN-D4": 99.5, "ωB97M(2)": 109.3, "CCSD(T)": 110.8}, {"member": "HfCl4(NHMe2)", "ωB97M-V": 109.9, "PBE0-D3(BJ)": 103.8, "r²SCAN-D4": 101.2, "ωB97M(2)": 113.1, "CCSD(T)": 112.1}, {"member": "SiCl4(NHMe2)", "ωB97M-V": 19.8, "PBE0-D3(BJ)": 20.6, "r²SCAN-D4": 16.8, "ωB97M(2)": 19.9, "CCSD(T)": 19.5}, {"member": "GeCl4(NHMe2)", "ωB97M-V": 31.8, "PBE0-D3(BJ)": 32.7, "r²SCAN-D4": 33.8, "ωB97M(2)": 31.7, "CCSD(T)": 31.0}, {"member": "SnCl4(NHMe2)", "ωB97M-V": 81.4, "PBE0-D3(BJ)": 80.4, "r²SCAN-D4": 83.3, "ωB97M(2)": 82.4, "CCSD(T)": 82.3}], "agreement": {"margin": 4.0, "all methods": {"on_each_member's_sign": {"agree": 5, "disagree": 0}, "on_each_pair's_order": {"agree": 9, "disagree": 0, "too_close_to_tell": 1}}, "PBE0-D3(BJ) against ωB97M-V": {"on_each_member's_sign": {"agree": 5, "disagree": 0}, "on_each_pair's_order": {"agree": 9, "disagree": 0, "too_close_to_tell": 1}, "mean_difference": -2.16, "mean_absolute_difference_as_percent_of_the_mean_size": 4.1, "mean_absolute_difference_in_changes_between_members_as_percent_of_their_mean_size": 7.9}, "r²SCAN-D4 against ωB97M-V": {"on_each_member's_sign": {"agree": 5, "disagree": 0}, "on_each_pair's_order": {"agree": 9, "disagree": 0, "too_close_to_tell": 1}, "mean_difference": -3.16, "mean_absolute_difference_as_percent_of_the_mean_size": 6.7, "mean_absolute_difference_in_changes_between_members_as_percent_of_their_mean_size": 12.2}, "ωB97M(2) against ωB97M-V": {"on_each_member's_sign": {"agree": 5, "disagree": 0}, "on_each_pair's_order": {"agree": 9, "disagree": 0, "too_close_to_tell": 1}, "mean_difference": 1.2, "mean_absolute_difference_as_percent_of_the_mean_size": 1.8, "mean_absolute_difference_in_changes_between_members_as_percent_of_their_mean_size": 3.2}, "CCSD(T) against ωB97M-V": {"on_each_member's_sign": {"agree": 5, "disagree": 0}, "on_each_pair's_order": {"agree": 9, "disagree": 0, "too_close_to_tell": 1}, "mean_difference": 1.06, "mean_absolute_difference_as_percent_of_the_mean_size": 2.1, "mean_absolute_difference_in_changes_between_members_as_percent_of_their_mean_size": 4.2}}}, {"quantity": "the length of the bond that breaks, in Å", "methods_and_checks": ["Relaxed in PBE0-D3(BJ), in the DFT code. On 33 measured gas-phase bond lengths, PBE0-D3(BJ) is off by a mean of 0.009 Å (0.5%), and passes the marks that were set beforehand."], "members": [{"member": "ZrCl4(NHMe2)", "PBE0-D3(BJ)": 2.447}, {"member": "HfCl4(NHMe2)", "PBE0-D3(BJ)": 2.419}, {"member": "SiCl4(NHMe2)", "PBE0-D3(BJ)": 2.128}, {"member": "GeCl4(NHMe2)", "PBE0-D3(BJ)": 2.244}, {"member": "SnCl4(NHMe2)", "PBE0-D3(BJ)": 2.351}]}]}